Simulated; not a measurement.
{"formula": "Na2SnIr2S6", "space_group": "C2/m", "property": "relaxed structure and formation energy", "method": {"name": "r²SCAN", "program": "dft", "known_error": "On compounds other than oxides and halides in our tests, it missed measured formation enthalpies by 0.06 eV per atom and volumes by 1.6% on average. Its competing phases and elements may have used any of our builds. Put on one zero, their energies agreed within 0.13 meV per atom in nine of ten, but about one magnetic run in fifty ended in another state."}, "notes": ["A learned potential took the relaxation's first steps, and DFT finished it. No distortion of lower symmetry was looked for, except any that an order of spins or orbitals brings, so the crystal may be unstable against one.", "The values with spin–orbit coupling rest on a further run, with no atom moved. All the others leave it out.", "The hull is built from a list of measured and predicted phases of these elements, in the same method. Most of those were relaxed by a learned potential and then loosely by DFT, which in a few left the potential's cell as it was.", "In our tests the cohesive energies of 22 transition metals missed by 0.4 eV per atom on average, and a compound carries its elements' errors in proportion.", "A label such as S1 counts that element's sites, in the structure's order.", "Our list of phases has no other structure of this formula, so none was compared.", "The gap in r²SCAN is typically 20 to 30% too narrow, by our tests.", "With spin–orbit coupling a gap in r²SCAN is usually too narrow, so it needn't be nearer the real one than the gap without."], "structure": {"cell": {"a": 6.256, "b": 10.991, "c": 6.859, "beta": 107.6}, "sites": [["Na", "4g", 0, 0.1627, 0], ["Sn", "2c", 0, 0, 0.5], ["Ir", "4h", 0, 0.3328, 0.5], ["S", "4i", 0.29, 0, 0.3053], ["S", "8j", 0.24, 0.179, 0.6937]], "relaxed_in": "r²SCAN", "before_relaxation": {"source": "a calculated one from the Alexandria database", "space_group": "C2/m", "cell": {"a": 6.31, "b": 11.103, "c": 6.923, "beta": 107.69}, "sites": [["Na", "4g", 0, 0.1625, 0], ["Sn", "2c", 0, 0, 0.5], ["Ir", "4h", 0, 0.3331, 0.5], ["S", "4i", 0.2926, 0, 0.3076], ["S", "8j", 0.2404, 0.1803, 0.6916]]}}, "values": {"formation_energy_eV_per_atom": -0.833, "energy_above_hull_meV_per_atom": 0, "cohesive_energy_eV_per_atom": 4.23, "band_gap_eV": 2.06, "gap_is_direct": false, "least_direct_gap_eV": 2.15, "density_g_per_cm3": 5.48, "volume_Å3_per_atom": 20.43, "magnetic_order": "none", "formation_energy_with_spin_orbit_eV_per_atom": -0.833, "band_gap_with_spin_orbit_eV": 1.96, "least_direct_gap_with_spin_orbit_eV": 2.06, "dimensions_of_bonding": 3, "is_polar": false, "nearest_neighbours_Å": {"Ir–S": 2.38, "Sn–S": 2.56, "Na–S": 2.83}, "neighbours": {"Na": "6 S (2 at 2.83 and 4 at 2.93 Å) [NaS₆ octahedron, angles 75 to 105°]", "Sn": "6 S (2 at 2.56 and 4 at 2.59 Å) [SnS₆ octahedron, angles 81 to 99°]", "Ir": "6 S (2 at 2.38, 2 at 2.39 and 2 at 2.41 Å) [IrS₆ octahedron, angles 81 to 95°]", "S1": "2 Ir at 2.41 Å, 1 Sn at 2.56 Å and 2 Na at 2.93 Å", "S2": "2 Ir at 2.38 and 2.39 Å, 1 Sn at 2.59 Å and 2 Na at 2.83 and 2.93 Å"}, "shortest_distances_of_other_pairs_Å": {"Na–Na": 3.58, "Ir–Ir": 3.62, "Sn–Ir": 3.63, "Na–Sn": 3.87, "Na–Ir": 3.88}, "lowest_mixture_of_other_formulas": [{"formula": "NaIrS2", "space_group": "P-3m1", "share_of_atoms": 0.545, "formation_energy_eV_per_atom": -0.864, "structure_is_from": "OQMD"}, {"formula": "NaSn2IrS6", "space_group": "P-31m", "share_of_atoms": 0.455, "formation_energy_eV_per_atom": -0.751, "structure_is_from": "our own calculations"}], "energy_above_that_mixture_meV_per_atom": -20}, "notes_on_the_results": {"notes": ["Through its 6 S, Na shares edges with 3 Na, 2 Sn and 4 Ir, and corners with 2 Sn and 4 Ir. Through its 6 S, Sn shares edges with 4 Na and 6 Ir, and corners with 4 Na. Through its 6 S, Ir shares edges with 4 Na, 3 Sn and 3 Ir, and corners with 4 Na.", "The formation energy is relative to bcc Na, grey Sn, fcc Ir and orthorhombic S₈.", "No moments survive from a start with parallel spins.", "The band gap is indirect, from the zone-boundary point k = (0, 1, 0) to a point near k = (0.56, 0, −0.6). The least direct gap lies at a point near k = (0, 0.87, 0). Here k is in the reciprocal axes of the conventional cell."]}, "run_times": {"relaxation_and_ground_state": ["The learned potential PET-MAD, first guess at the structure, which DFT may not use (11 atoms): 13 s on 4 vCPUs (AMD EPYC).", "r²SCAN single point, 3 runs (11 atoms): from 7 s (30 k-points) to 17 s (180 k-points) on 4 vCPUs, summing to 36 s.", "r²SCAN relaxation (11 atoms, 45 k-points, 5 steps): 13 s on 4 vCPUs (Intel Xeon).", "r²SCAN single point with band energies (11 atoms, 45 k-points, bands at 98 k-points): 7 s on 16 vCPUs (AMD EPYC).", "r²SCAN single point with band energies, 2 runs (11 atoms, 45 k-points): 10 s (bands at 23 k-points) and 12 s (bands at 31 k-points) on 4 vCPUs (Intel Xeon).", "r²SCAN+SOC single point with band energies, 2 runs (11 atoms, 30 k-points): 7 s (bands at 13 k-points) and 7 s (with a search for the band edges over many further k-points) on 16 vCPUs (AMD EPYC).", "Together these used 11 vCPU-minutes."]}}